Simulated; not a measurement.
{"formula": "Sc4Rh3Pd", "space_group": "R-3m", "property": "relaxed structure and formation energy", "method": {"name": "r²SCAN", "program": "dft", "known_error": "On alloys and other crystals with few anions or none in our tests, it missed measured formation enthalpies by 0.05 eV per atom and volumes by 1.5% on average. Its competing phases and elements may have used any of our builds. Put on one zero, their energies agreed within 0.13 meV per atom in nine of ten, but about one magnetic run in fifty ended in another state."}, "notes": ["A learned potential took the relaxation's first steps, and DFT finished it. No distortion of lower symmetry was looked for, except any that an order of spins or orbitals brings, so the crystal may be unstable against one.", "The hull is built from a list of measured and predicted phases of these elements, in the same method. Most of those were relaxed by a learned potential and then loosely by DFT, which in a few left the potential's cell as it was.", "In our tests the cohesive energies of 22 transition metals missed by 0.4 eV per atom on average, and a compound carries its elements' errors in proportion.", "The states at the Fermi level are averaged over about 0.1 eV.", "A label such as Sc1 counts that element's sites, in the structure's order.", "The formation energy is relative to hcp Sc (ferromagnetic in r²SCAN, unlike the real metal; the moments lower that metal by about 40 meV per Sc atom), fcc Rh and fcc Pd (ferromagnetic in r²SCAN, unlike the real metal; the moments lower that metal by about 10 meV per Pd atom)."], "caution": "Some of these results are doubtful; see the notes after them.", "values": {"formation_energy_eV_per_atom": -1.017, "energy_above_hull_meV_per_atom": 16, "cohesive_energy_eV_per_atom": 5.58, "band_gap_eV": 0.0, "states_at_fermi_level_per_eV_per_atom": 0.56, "unenhanced_sommerfeld_coefficient_mJ_per_K2_per_mol_of_atoms": 1.32, "density_g_per_cm3": 7.32, "volume_Å3_per_atom": 16.86, "magnetic_order": "none", "dimensions_of_bonding": 3, "is_polar": false, "nearest_neighbours_Å": {"Sc–Rh": 2.76, "Sc–Pd": 2.81}, "neighbours": {"Sc1": "5 Rh (1 at 2.76, 3 at 2.79 and 1 at 2.83 Å), 3 Pd at 2.81 Å and 6 Sc (3 at 3.23 and 3 at 3.27 Å)", "Sc2": "7 Rh (1 at 2.77, 3 at 2.79 and 3 at 2.81 Å), 1 Pd at 2.83 Å and 6 Sc (3 at 3.20 and 3 at 3.23 Å)", "Rh1": "8 Sc (2 at 2.76 and 6 at 2.79 Å) and 6 Rh at 3.23 Å", "Rh2": "8 Sc at 2.77 to 2.83 Å, 3 Pd at 3.23 Å and 3 Rh at 3.23 Å", "Pd": "8 Sc (6 at 2.81 and 2 at 2.83 Å) and 6 Rh at 3.23 Å"}, "lowest_mixture_of_other_formulas": [{"formula": "ScRh", "space_group": "Pm-3m", "share_of_atoms": 0.75, "formation_energy_eV_per_atom": -1.075, "structure_is_from": "the Materials Project"}, {"formula": "ScPd", "space_group": "Pm-3m", "share_of_atoms": 0.25, "formation_energy_eV_per_atom": -0.908, "structure_is_from": "the Materials Project"}], "energy_above_that_mixture_meV_per_atom": 16}, "structure": {"cell": {"a": 4.571, "c": 22.367}, "sites": [["Sc", "6c", 0, 0, 0.1235], ["Sc", "6c", 0, 0, 0.3736], ["Rh", "3a", 0, 0, 0], ["Rh", "6c", 0, 0, 0.25], ["Pd", "3b", 0, 0, 0.5]], "relaxed_in": "r²SCAN", "before_relaxation": {"source": "a calculated one from the Alexandria database", "space_group": "R-3m", "cell": {"a": 4.598, "c": 22.48}, "sites": [["Sc", "6c", 0, 0, 0.1235], ["Sc", "6c", 0, 0, 0.3737], ["Rh", "3a", 0, 0, 0], ["Rh", "6c", 0, 0, 0.2499], ["Pd", "3b", 0, 0, 0.5]]}}, "notes_on_the_results": {"notes": ["Another structure of this formula, one built by analogy with a form of Sc₄NiRh₃, in space group P4/mmm, lies 8 meV per atom below the crystal. That structure has a formation energy of −1.026 eV per atom and 16.9 Å³ per atom, and is listed with 8 atoms in its primitive cell. On its own mesh of k-points, that structure's gap is zero in r²SCAN.", "No lower state came from starting with parallel or opposed spins."]}, "run_times": {"relaxation_and_ground_state": ["The learned potential PET-MAD, first guess at the structure, which DFT may not use (8 atoms): 11 s on 4 vCPUs (AMD EPYC).", "r²SCAN single point, 10 runs: from 9 s (8 atoms, 64 k-points, spin-polarised) to 30 s (16 atoms, 128 k-points, spin-polarised, light settings) on 4 vCPUs (AMD EPYC), summing to 2.9 min.", "r²SCAN single point (16 atoms, 128 k-points, spin-polarised, light settings): 15 s on 16 vCPUs (AMD EPYC).", "r²SCAN relaxation (8 atoms, 256 k-points, 4 steps): 15 s on 4 vCPUs (AMD EPYC).", "r²SCAN single point with band energies (8 atoms, 392 k-points, bands at 180 k-points): 8 s on 16 vCPUs (AMD EPYC).", "Together these used 19 vCPU-minutes."]}}